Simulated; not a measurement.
{"formula": "Sr4CaO5", "space_group": "I4/m", "property": "point defect", "of": {"defect": "interstitial H"}, "method": {"name": "DD-RSH-CAM supercell at one k-point, with the atoms held where r²SCAN left them after a search in PBEsol, and corrected for its size", "program": "VASP 6.6.1, with our DFT code for the band gap and the permittivities, and pydefect 0.10.1 for the correction", "known_error": "Hydrogen's levels were 0.13 eV from measured ones on average in eight semiconductors, though in wide gaps it came out deep where a shallow state is also seen."}, "notes": ["Charges from +1 to −1 were calculated, in a supercell of 50 atoms whose images lie 9.5 Å apart. There, at one mean-value k-point, away from Γ, VASP relaxed twelve defect structures with PBEsol, and then, with r²SCAN, the best at each charge that the defect held. A relaxation stops, often at its first step in the second functional, once it is predicted to gain under 4 meV more in the first or 8 meV in the second, and that gain is counted. One that runs out of steps may have up to 50 meV left. The size correction (after Kumagai and Oba) uses a static permittivity of 18 to 23 by axis.", "VASP then ran DD-RSH-CAM on four of the defect's structures and on the perfect cell, with the atoms held. Those are the states that were stable in r²SCAN or might become so, and the hybrid hasn't tested any other charge. The valence-band top is the perfect cell's highest level, moved by r²SCAN's step from its k-point to the true top, and the gap of 6.5 eV is DD-RSH-CAM's by our DFT code. DD-RSH-CAM's share of exact exchange falls from 100% at short range to 28% at long range, which is the inverse of the crystal's electronic permittivity, and is half way between at 0.3 Å.", "Only its likeliest places were calculated, so a lower one may have been missed. Only the nearest neighbours are listed, so longer bonds may be left out.", "In our tests on nine oxides of Zn, Cd or main-group metals, DD-RSH-CAM's gap was always wider than the measured one, by 0.7 eV on average. So this gap may be too wide, and levels may lie nearer one edge or both than is given.", "The remaining notes are on the crystal's structure and ground state.", "The gap in r²SCAN is typically 20 to 30% too narrow, by our tests."], "structure": {"cell": {"a": 8.044, "c": 5.101}, "sites": [["Sr", "8h", 0.2021, 0.3995, 0], ["Ca", "2a", 0, 0, 0], ["O", "2b", 0, 0, 0.5], ["O", "8h", 0.0952, 0.7102, 0]], "relaxed_in": "r²SCAN", "starting_structure": "a calculated one from the Alexandria database"}, "values": {"host_band_gap_eV": 6.52, "stable_charges": [1, -1], "transition_levels": [{"charges": "+1/-1", "above_valence_band_eV": 4.63, "below_conduction_band_eV": 1.89}]}, "ground_state": {"method": "r²SCAN", "program": "our DFT code", "energy_above_hull_meV_per_atom": 20, "magnetic_order": "none"}, "notes_on_the_results": {"notes": ["As the Fermi level rises through the gap, the defect's charge goes from +1 to −1. (+1/−1) lies 4.63 eV above the valence-band top and 1.89 eV below the conduction-band bottom. It takes more than one electron at once (negative U), and there the charge 0 lies 1.23 eV higher.", "Counting from the valence-band top, the study from r²SCAN's energies, in HSE06's gap of 4.9 eV, has (+1/−1) at 3.36 eV. That puts (+1/−1) 1.53 eV below HSE06's conduction-band bottom.", "At a charge of +1, it has 1 O at 0.96 Å. At a charge of −1, it has 4 Sr at 2.16 to 2.18 Å and 4 O at 2.47 to 2.50 Å."]}, "run_times": {"this_property": ["Our DFT code, r²SCAN DFPT permittivity and Born charges with their ground state (10 atoms, 48 k-points, further k-points of its own for the field's response): 18 s on 4 vCPUs (AMD EPYC).", "Our DFT code, RPA@r²SCAN dielectric matrix at one q-point with its ground state (10 atoms, 3 k-points, 688 empty bands, 150 eV screening cutoff): 10 s on 16 vCPUs (AMD EPYC).", "Our DFT code, DD-RSH-CAM single point (10 atoms, 45 k-points): 19 s on 16 vCPUs (AMD EPYC).", "Our DFT code, DD-RSH-CAM's screened stand-in single point with band energies (10 atoms, 45 k-points, bands at 2 k-points): 32 s on 16 vCPUs (AMD EPYC).", "Our DFT code, r²SCAN single point (10 atoms, 48 k-points): 6 s on 4 vCPUs (AMD EPYC).", "Our DFT code, HSE06 single point with band energies (10 atoms, 45 k-points, bands at 2 k-points): 27 s on 16 vCPUs (AMD EPYC).", "Our DFT code, r²SCAN single point with band energies (10 atoms, 6×6×6 k-mesh, bands at 4 k-points): 10 s on 4 vCPUs (AMD EPYC).", "Our DFT code, r²SCAN DFPT Γ-point phonons, permittivity and Born charges with their ground state (10 atoms, 48 k-points, further k-points of its own for the field's response): 15 s on 16 vCPUs (AMD EPYC).", "pydefect, finite-size charge corrections, 20 runs: 2 to 4 s each on 4 vCPUs (AMD EPYC), summing to 52 s.", "Its runs, timed or not, include those on the perfect crystal, and the semilocal search for the defect's structures."]}}